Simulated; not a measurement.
{"what": "Modifying a surface, as before an etch: O replaced by S, on bare anatase TiO₂(101)", "coverage": "6 exchanges in the cell, which is 5.2 per nm², or 1 for each (1×1) cell of the unreconstructed face", "series": "The coverage changes, through 1, 2, 3, 4, 6 and 9 in the cell.", "method": "Plane-wave PAW DFT in our DFT code, with a smooth cutoff centred on 570 eV, a Γ-centred 2×2 mesh, a dipole correction, and Gaussian smearing of 0.02 eV, extrapolated to zero. Slabs and gases were relaxed in r²SCAN+rVV10. RPBE, rev-vdW-DF2 and HSE06 are single points on the r²SCAN+rVV10 structures and lattice, and of those only rev-vdW-DF2 has dispersion. The cell keeps the untreated lattice, so a modified layer can be strained. Energies have no zero-point, thermal or spin–orbit terms, and none is a barrier. Each slab's energy had a search for lower electronic states, spin-polarised ones included (a lighter one in HSE06). Each gas is the lowest of a few shapes, in each functional's own lowest spin, which needn't be the measured ground state.", "starting_surface": "Ti₄₈O₉₆, over 116.0 Å². The slab was cut from the bulk crystal, with 4 corrugated layers, of which the lowest is held. Its back is bare and relaxed.", "search": "Basin hopping with short anneals, on the learned potentials PET-MAD-XS and PET-MAD-S (1.6), which have no spin, tried 11,030 structures, with the added atoms on the surface, in its bonds and beneath it. The surface's own atoms could move, but none was added or lost beyond the exchange, which fixes only the net composition. A structure didn't count if a molecule had come off, if two like added atoms had bonded, if one lay among the held atoms, or if it stood over 6 Å above the starting top. DFT calculated 15 of them and relaxed 2, with PET-MAD-S choosing the optimiser's steps. The lowest in this cell needn't be the real surface's form, nor one that it can reach.", "known_errors": "This surface's values haven't been checked against measurements. On elemental metals, r²SCAN+rVV10 overbound 14 measured adatoms by a mean 12% of their bonds (0.41 eV), and RPBE erred by 5%. Against nine measured enthalpies of reactions among main-group gases, the bare electronic energies were off by a mean 2% (0.16 eV) in r²SCAN+rVV10, 8% in RPBE, 5% in rev-vdW-DF2 and 2% in HSE06. Against four of tungsten's fluorides, which also lack spin–orbit coupling, r²SCAN+rVV10 overbound by a mean 7% (0.9 eV). Removal energies haven't been checked against measurements, and aren't etch rates. They can jump by several eV between coverages, with how well the hole heals. Of about 1,600 whose remaining atoms another calculation also reached, a fifth were over 10% lower with the rest in its lowest known form. RPBE's removal energies can be far below the others'. In one test each on Si, TiN and HfO₂, relaxing the slabs in RPBE at its own volume raised them by 1, 5 and 19% (up to 0.65 eV), which closed under a fifth of that difference. A second search, twice as hard and from another seed, ended over 0.05 eV a cell above or below the first in 3 of 78 plain overlayers, and in 33 of 76 rebuilt layers. Those 33 differed by a median 3% of the mean reaction energy (0.04 eV), and four by over 10%. On the same structures and one k-point, VASP differed from our DFT code by a mean 0.7% in both 173 reaction energies (0.01 eV) and 100 removal energies (0.03 eV).", "lowest_structure_in_r²SCAN+rVV10": "The added atoms lie on the surface, and break none of its back bonds.", "reaction_energies_eV (negative is downhill)": [{"reaction": "O(surface) + H₂S(g) → S(surface) + H₂O(g)", "mean_from_the_starting_surface": {"r²SCAN+rVV10": 0.23, "RPBE": 0.39, "rev-vdW-DF2": 0.23, "HSE06": 0.26}, "methods_on_its_sign": "they agree", "mean_from_4_to_6_in_the_cell": {"r²SCAN+rVV10": 0.25, "RPBE": 0.42, "rev-vdW-DF2": 0.24, "HSE06": 0.28}}, {"reaction": "O(surface) + 1/2 S₂(g) → S(surface) + 1/2 O₂(g)", "mean_from_the_starting_surface": {"r²SCAN+rVV10": 1.89, "RPBE": 1.99, "rev-vdW-DF2": 1.89, "HSE06": 1.93}, "methods_on_its_sign": "they agree"}], "the_modified_layer": {"about": "All in r²SCAN+rVV10, as means over each group. For the surface's own atoms, two numbers are the values before and after the modification. Bonds are judged by distance. A back bond joins two of the starting surface's atoms, other than H and terminal groups, and counts as broken once it's 25% longer or another atom has gone into it. ICOHP (more negative for a stronger covalent bond, and not a bond energy) and the bond order ICOBI come from our DFT code's own, still provisional projection, and compare only between bonds of the same elements. Bader's charges are left out where their basins are in doubt. Löwdin's depend on the projection, and show only trends.", "added_atoms": [{"atoms": "6 S, bonded to 2 Ti", "height_over_those_Å": 1.75, "Bader_charge_e": -0.84, "Löwdin_charge_e": -0.38, "S–Ti": {"length_Å": 2.302, "range_Å": [2.24, 2.36], "ICOHP_eV": -4.32, "ICOBI": 1.03}}], "lowest_and_highest_added_atom_over_the_starting_top_Å": [0.59, 0.59], "mean_distance_to_the_nearest_like_added_atom_Å": {"S": 3.78}, "the_surface's_atoms": [{"atoms": "12 Ti, bonded to 1 S of the added atoms", "rise_Å": -0.02, "Bader_charge_e": [2.32, 2.21], "change_of_Löwdin_charge_e": -0.14, "back_bonds_an_atom": {"before": 5.5, "kept": 4.5, "lost_in_the_exchange": 1.0}, "kept_back_bonds": {"to": "O", "length_Å": [1.971, 1.945], "ICOHP_eV": [-4.08, -4.24], "ICOBI": [0.606, 0.617]}}], "broken_back_bonds_in_the_cell": 0}, "levels_eV": {"about": "The edges are the highest filled and lowest empty levels on the mesh, from the vacuum over the top face. The whole slab's are often states of its untreated back, so the upper half's take only levels with a third or more of their weight above about the starting slab's middle, and can jump by 1 eV or more as a level crosses that share. They are a thin slab's, which may be surface states, and aren't the bulk's ionisation energy or electron affinity.", "edges": {"r²SCAN+rVV10": {"before": {"whole_slab": [-7.74, -5.0], "upper_half": [-7.74, -5.0]}, "after": {"whole_slab": [-7.11, -5.75], "upper_half": [-7.11, -5.75]}}, "HSE06": {"before": {"whole_slab": [-8.47, -4.59], "upper_half": [-8.47, -4.59]}, "after": {"whole_slab": [-7.46, -5.36], "upper_half": [-7.46, -5.36]}}}, "rise_of_the_vacuum_level_over_the_held_atoms'_potential": {"r²SCAN+rVV10": 0.78, "RPBE": 0.77, "rev-vdW-DF2": 0.64, "HSE06": 0.8}}, "other_structures": {"others_that_r²SCAN+rVV10_relaxed_to_within_0.01_to_0.2_eV_a_cell": 0, "some_with_other_sites_or_bonds (which needn't be the next lowest)": [{"r²SCAN+rVV10_energy_above_this_one_eV_a_cell": 1.51, "added_atoms": "5 S bonded to 2 Ti; 1 S bonded to 3 Ti, with at least one of those over 0.6 Å above it. Broken bonds of the surface's own: 0."}]}, "structure": {"about": "Relaxed in r²SCAN+rVV10, in Cartesian Å, and without its 102 deepest atoms.", "cell": [[11.325, 0.0, 0.0], [0.0, 10.247, 0.0], [0.0, 0.0, 32.0]], "added": ["S 1.89 2.71 15.39", "S 5.66 2.71 15.39", "S 3.77 7.83 15.39", "S 9.44 2.71 15.39", "S 11.32 7.83 15.39", "S 7.55 7.83 15.39"], "others": ["O 9.44 5.66 14.08", "O 11.32 0.53 14.08", "O 3.77 0.53 14.08", "O 1.89 5.66 14.08", "O 7.55 0.53 14.08", "O 5.66 5.66 14.08", "Ti 1.89 1.00 13.93", "Ti 5.66 1.00 13.93", "Ti 3.77 6.12 13.93", "Ti 9.44 1.00 13.93", "Ti 7.55 6.12 13.93", "Ti 11.32 6.12 13.93", "Ti 5.66 3.89 13.34", "Ti 1.89 3.89 13.34", "Ti 3.77 9.01 13.34", "Ti 9.44 3.89 13.34", "Ti 7.55 9.01 13.34", "Ti 11.32 9.01 13.34", "O 11.32 4.21 13.33", "O 9.44 9.34 13.33", "O 1.89 9.34 13.33", "O 3.77 4.21 13.33", "O 7.55 4.21 13.33", "O 5.66 9.34 13.33", "O 1.89 2.04 12.49", "O 5.66 2.04 12.49", "O 3.77 7.17 12.49", "O 9.44 2.04 12.49", "O 7.55 7.17 12.49", "O 11.32 7.17 12.49", "O 1.89 4.25 11.33", "O 5.66 4.25 11.33", "O 3.77 9.37 11.33", "O 9.44 4.25 11.33", "O 7.55 9.37 11.33", "O 11.32 9.37 11.33"]}, "run_times": ["r²SCAN+rVV10 relaxation of the starting surface in our DFT code, with other functionals' single points (144 atoms): 764 s on 16 vCPUs (AMD EPYC).", "r²SCAN+rVV10 relaxations of a gas in our DFT code, with other functionals' single points, 4 runs (2 to 3 atoms): 143 to 800 s each on 8 vCPUs (AMD EPYC).", "relaxations with the treatment undone, on the learned potential PET-MAD-S (1.6): 205 s on 16 vCPUs (Intel Xeon).", "HSE06 single points in our DFT code, from r²SCAN+rVV10's states (144 atoms): 64 s on one H100.", "basin hopping on the learned potentials PET-MAD-XS and PET-MAD-S (1.6), 2 runs (144 atoms): 2,762 to 3,932 s each on 16 vCPUs (AMD EPYC).", "r²SCAN+rVV10 relaxations of a coverage's candidates in our DFT code, with other functionals' single points (144 atoms): 4,543 s on 16 vCPUs (AMD EPYC 9755).", "HSE06 single points in our DFT code, from r²SCAN+rVV10's states (144 atoms): 2,949 s on 32 vCPUs (Intel Xeon)."]}